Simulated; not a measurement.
{"formula": "AgMn(SeO4)2", "space_group": "C2/m", "property": "altermagnetism and spin splitting", "method": {"name": "r²SCAN", "program": "dft", "known_error": "Its classing of a given order agreed with a second analysis for all 137 antiferromagnets in our tests, so it is as sure as the calculated order and structure."}, "notes": ["In the calculated order, spins are opposed in half of the Mn–Mn pairs at 4.87 Å and in all at 5.55 Å. The real crystal's pattern can be another.", "The remaining notes are on the crystal's structure and ground state.", "r²SCAN can choose the wrong magnetic order, or give one to a crystal that really has none."], "caution": "The crystal's structure or ground state is in some doubt; see the notes after the results.", "structure": {"cell": {"a": 7.993, "b": 5.551, "c": 7.284, "beta": 93.92}, "sites": [["Ag", "2a", 0, 0, 0], ["Mn", "2c", 0, 0, 0.5], ["Se", "4i", 0.3682, 0, 0.7259], ["O", "4i", 0.2342, 0, 0.5383], ["O", "4i", 0.2853, 0, 0.9217], ["O", "8j", 0.0136, 0.2566, 0.2935]], "relaxed_in": "r²SCAN", "starting_structure": "a calculated one, made by putting other elements into a structure from the Materials Project or the Crystallography Open Database and relaxing it with the learned potential PET-OMat"}, "values": {"is_altermagnet": false, "largest_spin_moment_within_a_sphere_μB": 3.26}, "ground_state": {"method": "r²SCAN", "program": "dft", "energy_above_hull_meV_per_atom": 67, "magnetic_order": "antiferromagnetic"}, "notes_on_the_results": {"notes": ["It isn't an altermagnet, since a translation takes one spin's atoms to the other's, which makes the two spins' bands the same at every k-point. None of the orders that were searched is one.", "The remaining notes are on the crystal's structure and ground state.", "Without a U, the gap in r²SCAN of a compound with moments on an open d shell can be several times too narrow."]}}